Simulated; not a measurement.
{"title": "The binding of P–S pairs in Cu", "host": {"structure": "face-centred cubic", "space_group": "Fm-3m (225)", "sites_in_the_supercell": 108, "its_shortest_side_Å": 10.7}, "method": "Plane-wave PAW DFT in VASP 6.6.1, at 0 K and with no zero-point energy, in one periodic supercell of the ideal crystal. The learned potential PET-MAD proposed starts, and r²SCAN relaxed them. PBEsol and RPBE are single points on those structures, scaled to each one's own volume, and might themselves prefer others. All three share r²SCAN's corrections for a denser k-mesh and for elastic images. Relaxations were at a fixed lattice, at 420 eV on a 2×2×2 shifted mesh. The pairs' began shaken, and any symmetry that they nearly ended with was then made exact. The guests' values are from final single points at 500 eV, on a 4×4×4 shifted mesh, with Gaussian smearing of 0.2 eV extrapolated to none. The denser mesh is 6×6×6 shifted, with r²SCAN's density held, so VASP warns of its stress and forces, which aren't used. The potential relaxed 16 placings of the pair, and r²SCAN 3 of those: the nearest few, and the potential's lowest. So a lower form, or a bound one further apart, can have been missed. Sites are compared without the correction for images, with a replaced atom going to the bulk. No run with a guest had spin.", "definitions": "A binding energy is the total energy of the two lone guests' cells, less that of the pair's cell and the perfect one, so it's positive where they attract. It's corrected for each cell's elastic energy with its periodic images, by point dipoles in an anisotropic continuum, from r²SCAN's stresses and stiffness in all three methods. Each guest is on the site that r²SCAN found lowest for it alone, of those listed as tried, and may shift in a pair. Only the lowest place of each sort is given, and another, such as a second kind of void, can lie within 0.03 eV. The host lacks only the atoms that the guests replace. No further vacancy, antisite or third guest takes part, and nothing precipitates, though any of those may lie far lower. Spins are collinear, with no spin–orbit coupling. A relaxation volume is that by which the free crystal would swell, and a moment is that in the atom's own sphere. A guest's neighbours are the host's atoms up to 0.35 Å beyond its nearest. A lone guest's offset of under 0.1 Å from its site may only be left from a shaken start.", "lab_check": "Pairs of two substitutional guests narrowly missed one of our marks against measurements. For five first-neighbour pairs of In in Cu and Ag, measured by perturbed angular correlation (tabulated by Baumvol et al., Phys. Rev. B 22, 5115), r²SCAN's mean error is 0.032 eV, or 29% of their mean binding, where the mark was 30%. But its mean error in their differences is 78% of the mean difference, where the mark was 70%. The sign is right in those five, and in five of six others of In in Ag (measured by Sternik and Królas). The sixth, In–Mn, attracts in the lab, while r²SCAN finds next to no binding. No other host, and no non-metal guest, was checked.", "known_errors": "The cell's size is probably the largest error. Going from 108 to 256 atoms moved r²SCAN's binding energy of the closest pair by 0.004 eV (2%) for Al–Al in Cu and 0.005 (10%) for Cu–Cu in Al, but by 0.08 (48%) for Ti–O in Al, whose greatest fell by 0.06 (60%). So one of under about 0.1 eV may be the cell's, even where the methods agree. Relaxing at the coarser settings can leave 0.02 eV, which is 20% of a weak binding of 0.1 eV. In five cases, denser meshes moved r²SCAN's by up to 0.024 eV (at most 14% of a case's largest), and the other two methods', with the shared correction, by up to 0.04 (at most 42%). In two, a higher cutoff with harder datasets moved them by up to 0.008 eV (5%). Those tests moved a lone guest's relaxation volume by up to 1.3 Å³ (20%). A harder search with the same potential, from another seed, found no lower pair in 6 of 6 cases. All these tests were in Al or Cu, but for one of the self-consistent mesh in Mo. Halving the smearing moves a binding energy by 0.005 eV on average (5% of a weak one), and by up to 0.025. No second code has repeated these values.", "host's_volume_per_atom_Å³": {"r²SCAN": 11.39, "PBEsol": 11.31, "RPBE": 12.41}, "lone_guests_in_r²SCAN": {"P": {"site": "in place of Cu", "other_sites_tried_eV_above_it": {"between the sites": 2.35}, "neighbours_Å": "12 Cu at 2.53", "off_its_site_Å": 0.0, "Bader_charge": -0.57, "relaxation_volume_Å³": 1.1, "principal_elastic_dipoles_eV": [1.2, 1.2, 1.2]}, "S": {"site": "in place of Cu", "other_sites_tried_eV_above_it": {"between the sites": 2.01}, "neighbours_Å": "2 Cu at 2.53, 1 Cu at 2.54, 2 Cu at 2.55, 2 Cu at 2.56, 2 Cu at 2.58, 1 Cu at 2.59, 2 Cu at 2.60", "off_its_site_Å": 0.05, "Bader_charge": -0.75, "relaxation_volume_Å³": 4.1, "principal_elastic_dipoles_eV": [4.2, 4.2, 4.2]}}, "pairs": [{"distance_Å": 3.14, "binding_energy_eV": {"r²SCAN": 0.14, "PBEsol": 0.092, "RPBE": 0.161}, "of_which_the_corrections_eV": {"for_images": 0.009, "to_the_densest_mesh": -0.011}, "r²SCAN": {"their_sites'_distance_Å": 2.53, "shared_neighbours": 0, "change_in_relaxation_volume_Å³": 1.5, "host's_largest_move_Å": 0.12, "P": {"neighbours_Å": "1 Cu at 2.34, 4 Cu at 2.44, 2 Cu at 2.54, 4 Cu at 2.64", "off_its_site_Å": 0.24, "Bader_charge": -0.56}, "S": {"neighbours_Å": "1 Cu at 2.27, 4 Cu at 2.41, 2 Cu at 2.60", "off_its_site_Å": 0.37, "Bader_charge": -0.75}}}, {"distance_Å": 3.69, "binding_energy_eV": {"r²SCAN": 0.083, "PBEsol": 0.057, "RPBE": 0.077}, "of_which_the_corrections_eV": {"for_images": 0.002, "to_the_densest_mesh": -0.017}, "r²SCAN": {"their_sites'_distance_Å": 3.57, "shared_neighbours": 4, "change_in_relaxation_volume_Å³": 0.0, "host's_largest_move_Å": 0.05, "P": {"neighbours_Å": "4 Cu at 2.52, 8 Cu at 2.54", "off_its_site_Å": 0.02, "Bader_charge": -0.59}, "S": {"neighbours_Å": "4 Cu at 2.50, 4 Cu at 2.57, 4 Cu at 2.65", "off_its_site_Å": 0.1, "Bader_charge": -0.76}}}, {"distance_Å": 4.44, "binding_energy_eV": {"r²SCAN": -0.069, "PBEsol": -0.052, "RPBE": -0.036}, "of_which_the_corrections_eV": {"for_images": 0.002, "to_the_densest_mesh": -0.027}, "r²SCAN": {"their_sites'_distance_Å": 4.37, "shared_neighbours": 2, "change_in_relaxation_volume_Å³": 0.0, "host's_largest_move_Å": 0.05, "P": {"neighbours_Å": "1 Cu at 2.51, 4 Cu at 2.52, 4 Cu at 2.53, 3 Cu at 2.54", "off_its_site_Å": 0.02, "Bader_charge": -0.56}, "S": {"neighbours_Å": "1 Cu at 2.51, 2 Cu at 2.52, 4 Cu at 2.56, 2 Cu at 2.58, 1 Cu at 2.60, 2 Cu at 2.61", "off_its_site_Å": 0.05, "Bader_charge": -0.75}}}], "greatest_binding_energy_of_these_eV": {"r²SCAN": 0.14, "PBEsol": 0.092, "RPBE": 0.161}, "the_methods'_agreement": {"the_closest_form": "attracts in r²SCAN, PBEsol and RPBE", "each_method's_lowest_form": "attracts in r²SCAN, PBEsol and RPBE", "methods_that_prefer_another_form_than_r²SCAN's_by_over_0.02_eV": "none"}, "pairing_constant": {"about": "The number of pairs over the product of the lone guests' numbers, all three counted per host atom, in a dilute solution at equilibrium. It's summed over the listed forms that bind, each by its number of orientations, and has no vibrational or magnetic entropy, so it's good only to an order of magnitude at best. It's less sure where a lone guest rattles on its site, as F does in Cu, whose 24 orientations could as well count as one. The guests may not move fast enough to reach it.", "log10_at_100_°C": {"r²SCAN": 3.0, "PBEsol": 2.4, "RPBE": 3.3}, "log10_at_400_°C": {"r²SCAN": 2.2, "PBEsol": 1.9, "RPBE": 2.3}}, "atoms_near_r²SCAN's_lowest_pair_Å": "P 0.00 0.00 0.00; S 2.22 -2.22 0.00; Cu 3.83 -3.83 0.00; Cu -1.65 1.65 0.00; Cu 1.95 -3.77 1.82; Cu 1.95 -3.77 -1.82; Cu 3.77 -1.95 1.82; Cu 3.77 -1.95 -1.82; Cu -1.64 -0.16 1.80; Cu 0.16 1.64 1.80; Cu -1.64 -0.16 -1.80; Cu 0.16 1.64 -1.80; Cu 1.94 1.63 0.00; Cu -1.63 -1.94 0.00; Cu 3.78 -0.14 0.00; Cu 0.14 -3.78 0.00; Cu 1.94 -0.14 1.78; Cu 1.94 -0.14 -1.78; Cu 0.14 -1.94 1.78; Cu 0.14 -1.94 -1.78; Cu 1.96 -5.57 0.00; Cu 5.57 -1.96 0.00", "doubts": ["Each guest replaces an atom of its own. The two weren't tried in place of a single atom, which may be lower."], "run_times": ["a reference's energy against its size, by r²SCAN in VASP (1 atoms): 138 s on 32 vCPUs (AMD EPYC).", "a reference's energy against its size, by PBEsol in VASP (1 atoms): 50 s on 32 vCPUs (AMD EPYC).", "a reference's energy against its size, by RPBE in VASP (1 atoms): 55 s on 32 vCPUs (AMD EPYC).", "a relaxation by r²SCAN at the quick settings, in VASP, 16 runs (108 to 109 atoms): 539 to 5,994 s each on 32 vCPUs (AMD EPYC, Intel Xeon).", "the strained host, for its stiffness, by r²SCAN in VASP, 6 runs (1 atoms): 391 to 592 s each on 32 vCPUs (AMD EPYC).", "tests of the perfect cell for a distortion and a moment, by r²SCAN in VASP (108 atoms): 4,659 s on 32 vCPUs (AMD EPYC).", "a single point by r²SCAN at the final settings, and on a denser mesh with its density held, in VASP, 11 runs (108 to 109 atoms): 1,331 to 13,727 s each on 32 vCPUs (AMD EPYC, Intel Xeon).", "a search with the learned potential PET-MAD, 7 runs: 32 to 179 s each on 8 vCPUs (AMD EPYC, Intel Xeon).", "a single point by PBEsol at the final settings, in VASP, 6 runs (108 atoms): 366 to 2,116 s each on 32 vCPUs (AMD EPYC, Intel Xeon).", "a single point by RPBE at the final settings, in VASP, 6 runs (108 atoms): 449 to 3,838 s each on 32 vCPUs (AMD EPYC)."]}